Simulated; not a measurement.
{"formula": "MoSbOF9", "space_group": "P2_1/c", "property": "band gap", "method": {"name": "HSE06, without phonons or spin–orbit coupling, but for the values that name the coupling", "program": "dft"}, "notes": ["The change that spin–orbit coupling makes to the gap is from HSE06 made self-consistent with it.", "Coordinates of k are in the reciprocal axes of the conventional cell."], "values": {"band_gap_eV": 5.68, "gap_type": "direct", "valence_top_at": "Γ", "conduction_bottom_at": "Γ", "least_direct_gap_eV": 5.68, "band_gap_with_spin_orbit_eV": 5.68, "least_direct_gap_with_spin_orbit_eV": 5.68}, "structure": {"cell": {"a": 7.143, "b": 10.259, "c": 11.451, "beta": 126.07}, "sites": [["Mo", "4e", 0.0021, 0.1828, 0.1536], ["Sb", "4e", 0.4014, 0.0181, 0.6844], ["O", "4e", 0.2589, 0.7467, 0.4417], ["F", "4e", 0.0498, 0.5199, 0.3125], ["F", "4e", 0.0346, 0.1377, 0.0123], ["F", "4e", 0.1308, 0.2531, 0.3311], ["F", "4e", 0.1662, 0.1502, 0.6461], ["F", "4e", 0.1869, 0.6109, 0.145], ["F", "4e", 0.2806, 0.0227, 0.489], ["F", "4e", 0.3763, 0.1128, 0.2815], ["F", "4e", 0.3963, 0.6541, 0.7766], ["F", "4e", 0.4835, 0.5154, 0.6207]], "relaxed_in": "r²SCAN+rVV10", "starting_structure": "a measured one from the Crystallography Open Database"}, "ground_state": {"method": "r²SCAN+rVV10", "program": "dft", "energy_above_hull_meV_per_atom": 0, "band_gap_eV": 4.15, "band_gap_with_spin_orbit_eV": 4.14, "magnetic_order": "none"}, "notes_on_the_results": {"notes": ["The conduction bands are as low at the zone-boundary point k = (0.5, 0, 0), to within 0.01 eV.", "The remaining notes are on the crystal's structure and ground state.", "Its volume ends 9% smaller than in the measured structure from which it began. The calculation leaves out thermal and zero-point expansion."], "on_the_method": {"known_error": "In our tests on 35 oxides of early transition metals to which it gave over 4 eV, HSE06's gap was always wider than the measured one, mostly an edge of absorption, by 1.0 eV on average."}}, "run_times": {"this_property": ["HSE06 single point with band energies (48 atoms, 12 k-points, bands at 6 k-points): 54 s on 32 vCPUs (AMD EPYC).", "HSE06 single point with band energies (48 atoms, 8 k-points, bands at 1 k-point): 60 s on 16 vCPUs (AMD EPYC).", "HSE06+SOC single point with band energies (48 atoms, 8 k-points, bands at 1 k-point): 11 min on 32 vCPUs (Intel Xeon).", "Together these used 6.8 vCPU-hours."]}}